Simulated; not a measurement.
{"formula": "Ba3InAs3", "space_group": "Pnma", "property": "band gap", "method": {"name": "HSE06, without phonons or spin–orbit coupling, but for the values that name the coupling", "program": "dft", "known_error": "In our tests on 150 semiconductors to which it gave 1 to 4 eV, HSE06 missed the measured gap by 0.3 eV on average, and was up to about 1 eV too narrow in ionic ones."}, "notes": ["In our tests on 16 gaps under 4 eV, HSE06 with the coupling was 0.2 eV narrower than measured on average, and it can be 1 eV narrower in an ionic crystal."], "values": {"band_gap_eV": 1.05, "gap_type": "direct", "valence_top_at": "Γ", "conduction_bottom_at": "Γ", "least_direct_gap_eV": 1.05, "band_gap_with_spin_orbit_eV": 0.99}, "structure": {"cell": {"a": 13.985, "b": 4.617, "c": 14.43}, "sites": [["Ba", "4c", 0.0805, 0.25, 0.108], ["Ba", "4c", 0.2773, 0.25, 0.3001], ["Ba", "4c", 0.3641, 0.25, 0.0012], ["In", "4c", 0.0548, 0.25, 0.7031], ["As", "4c", 0.042, 0.25, 0.3507], ["As", "4c", 0.087, 0.25, 0.8853], ["As", "4c", 0.2336, 0.25, 0.628]], "relaxed_in": "r²SCAN+rVV10", "starting_structure": "a measured one from the Crystallography Open Database"}, "ground_state": {"method": "r²SCAN+rVV10", "program": "dft", "energy_above_hull_meV_per_atom": 0, "band_gap_eV": 0.75, "magnetic_order": "none"}, "notes_on_the_results": {"notes": ["The gap with spin–orbit coupling is HSE06's, less the 0.06 eV that the coupling takes from the gap in r²SCAN on this structure.", "The remaining notes are on the crystal's structure and ground state.", "An estimate puts this formula's other structure higher. It rests on a stored DFT result in the DFT code's r²SCAN, shifted by a fit to the scale of the DFT code's r²SCAN+rVV10. Only the shift depends on a structure that a learned potential relaxed."]}, "run_times": {"this_property": ["HSE06 single point with band energies (28 atoms, 6 k-points, bands at 6 k-points): 69 s on 32 vCPUs (AMD EPYC).", "r²SCAN single point (28 atoms, 12 k-points): 25 s on 4 vCPUs (AMD EPYC).", "r²SCAN single point (28 atoms, 40 k-points): 16 s on 16 vCPUs (AMD EPYC).", "r²SCAN single point with band energies, 2 runs (28 atoms, 32 k-points): 24 s (bands at 4 k-points) and 32 s (bands at 62 k-points) on 16 vCPUs (AMD EPYC).", "r²SCAN+SOC single point with band energies (28 atoms, 20 k-points, with a search for the band edges over many further k-points): 77 s on 16 vCPUs (AMD EPYC).", "Together these used 78 vCPU-minutes.", "Of these, the runs added for a study of the band edges with spin–orbit coupling (methods run: r²SCAN, r²SCAN+SOC) used 41 vCPU-minutes.", "A calculation may also rest on runs that weren't added for it."]}}